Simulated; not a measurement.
{"formula": "Cu2Ag2AuZn2", "space_group": "C2/m", "property": "Bader charges", "method": {"name": "r²SCAN, with Bader's analysis of the density", "program": "our DFT code", "known_error": "In our tests on over 100 crystals, our DFT code's and VASP's mean charges of an element differed by 0.01 e in the median, and by about 0.3 e at most, in perchlorates, where our DFT code's match a calculation with all the electrons."}, "notes": ["A Bader charge is not an oxidation state: in a salt it's usually smaller, and in an alloy it also counts how the atoms share the space.", "Our own script averages the atoms' charges, and gives any maximum of the density on a bond between two like atoms of a non-metal or metalloid to those atoms.", "Electrons between the atoms, as in an electride, count as an atom's unless the density has a maximum there.", "The values leave out spin–orbit coupling."], "structure": {"cell": {"a": 8.464, "b": 3.94, "c": 6.28, "beta": 101.29}, "sites": [["Cu", "4i", 0.1425, 0, 0.437], ["Ag", "4i", 0.4168, 0, 0.2864], ["Au", "2a", 0, 0, 0], ["Zn", "4i", 0.2932, 0, 0.8303]], "relaxed_in": "r²SCAN", "starting_structure": "a calculated one from the Alexandria database"}, "values": {"mean_charges_e": {"Cu": 0.05, "Ag": -0.13, "Au": -0.67, "Zn": 0.41}, "mean_basin_volumes_Å3": {"Cu": 12.6, "Ag": 16.4, "Au": 20.2, "Zn": 12.3}}, "ground_state": {"method": "r²SCAN", "program": "our DFT code", "energy_above_hull_meV_per_atom": 62, "magnetic_order": "none"}, "run_times": {"this_property": ["Our DFT code, r²SCAN single point with Bader charges (7 atoms, 972 k-points): 17 s on 16 vCPUs (AMD EPYC)."]}}